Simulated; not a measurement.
{"formula": "Rb2Y2ZrSe6", "space_group": "C2/m", "property": "relaxed structure and formation energy", "method": {"name": "r²SCAN+rVV10", "program": "dft"}, "notes": ["A learned potential took the relaxation's first steps, and DFT finished it. No distortion of lower symmetry was looked for, except any that an order of spins or orbitals brings, so the crystal may be unstable against one.", "The hull is built from a list of measured and predicted phases of these elements, in the same method. Most of those were relaxed by a learned potential and then loosely by DFT, which in a few left the potential's cell as it was.", "In our tests the cohesive energies of 22 transition metals missed by 0.4 eV per atom on average, and a compound carries its elements' errors in proportion.", "A label such as Se1 counts that element's sites, in the structure's order.", "The formation energy is relative to bcc Rb, hcp Y (ferromagnetic in r²SCAN+rVV10, unlike the real metal; the moments lower that metal by about 40 meV per Y atom), ω-Zr (lower in r²SCAN+rVV10 than its usual form) and trigonal Se.", "Our list of phases has no other structure of this formula, so none was compared.", "The gap in r²SCAN+rVV10 is typically 20 to 30% too narrow, by our tests."], "structure": {"cell": {"a": 7.038, "b": 12.133, "c": 8.403, "beta": 106.74}, "sites": [["Rb", "4g", 0, 0.1707, 0], ["Y", "4h", 0, 0.3331, 0.5], ["Zr", "2c", 0, 0, 0.5], ["Se", "4i", 0.2519, 0, 0.3076], ["Se", "8j", 0.2266, 0.1584, 0.6935]], "relaxed_in": "r²SCAN+rVV10", "before_relaxation": {"source": "a calculated one from the Alexandria database", "space_group": "C2/m", "cell": {"a": 7.106, "b": 12.228, "c": 8.55, "beta": 106.52}, "sites": [["Rb", "4g", 0, 0.1699, 0], ["Y", "4h", 0, 0.333, 0.5], ["Zr", "2c", 0, 0, 0.5], ["Se", "4i", 0.2527, 0, 0.31], ["Se", "8j", 0.2255, 0.1586, 0.6914]]}}, "values": {"formation_energy_eV_per_atom": -1.912, "energy_above_hull_meV_per_atom": 2, "cohesive_energy_eV_per_atom": 4.87, "band_gap_eV": 1.76, "gap_is_direct": false, "least_direct_gap_eV": 2.23, "density_g_per_cm3": 4.42, "volume_Å3_per_atom": 31.24, "magnetic_order": "none", "dimensions_of_bonding": 3, "is_polar": false, "nearest_neighbours_Å": {"Zr–Se": 2.72, "Y–Se": 2.85, "Rb–Se": 3.39}, "neighbours": {"Rb": "6 Se (2 at 3.39, 2 at 3.40 and 2 at 3.43 Å)", "Y": "6 Se (2 at 2.85 and 4 at 2.86 Å) [YSe₆ octahedron, angles 84 to 93°]", "Zr": "6 Se at 2.72 Å [ZrSe₆ octahedron]", "Se1": "1 Zr at 2.72 Å, 2 Y at 2.85 Å and 2 Rb at 3.39 Å", "Se2": "1 Zr at 2.72 Å, 2 Y at 2.86 Å and 2 Rb at 3.40 and 3.43 Å"}, "lowest_mixture_of_other_formulas": [{"formula": "RbYSe2", "space_group": "R-3m", "share_of_atoms": 0.727, "formation_energy_eV_per_atom": -2.043, "structure_is_by_analogy": true}, {"formula": "ZrSe2", "space_group": "P-3m1", "share_of_atoms": 0.273, "formation_energy_eV_per_atom": -1.57, "structure_is_from": "the Materials Project"}], "energy_above_that_mixture_meV_per_atom": 2}, "notes_on_the_results": {"notes": ["Through its 6 Se, Y shares edges with 3 Y and 3 Zr. Through its 6 Se, Zr shares edges with 6 Y. That count leaves out Rb.", "The relaxed crystal is itself among the listed phases, one from Alexandria.", "No moments survive from a start with parallel spins.", "The band gap is indirect, from Γ to the zone-boundary point k = (0, 1, 0). The least direct gap lies at the zone-boundary point k = (0, 1, 0). Here k is in the reciprocal axes of the conventional cell."], "on_the_method": {"known_error": "On compounds with a large volume per atom in our tests, it missed measured formation enthalpies by 0.06 eV per atom and volumes by 1.7% on average. Its competing phases and elements may have used any of our builds. Put on one zero, their energies agreed within 0.13 meV per atom in nine of ten, but about one magnetic run in fifty ended in another state."}}, "run_times": {"relaxation_and_ground_state": ["The learned potential PET-MAD, first guess at the structure, which DFT may not use (11 atoms): 12 s on 4 vCPUs (Intel Xeon).", "r²SCAN+rVV10 single point (11 atoms, 24 k-points, spin-polarised): 24 s on 4 vCPUs (Intel Xeon).", "r²SCAN+rVV10 single point (11 atoms, 108 k-points): 9 s on 16 vCPUs (Intel Xeon).", "r²SCAN+rVV10 relaxation (11 atoms, 24 k-points, 4 steps): 8 s on 16 vCPUs (Intel Xeon).", "r²SCAN+rVV10 single point with band energies (11 atoms, 24 k-points, bands at 77 k-points): 10 s on 16 vCPUs (Intel Xeon).", "r²SCAN+rVV10 single point with band energies (11 atoms, 24 k-points, bands at 10 k-points): 17 s on 4 vCPUs (Intel Xeon).", "Together these used 11 vCPU-minutes."]}}